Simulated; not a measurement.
{"material": "ZrO2 with Pb on 6.25% of the cation sites and compensating vacancies on 3.12% of the O sites, stress-free", "series": ["ZrO2 with 2 X on cation sites and 2 anion vacancies, in a cell of 32 formula units, stress-free: the element X changes", "Fluorite oxides with 2 Pb on cation sites and 2 anion vacancies, in a cell of 32 formula units, stress-free: the host changes", "ZrO2 with n Pb on cation sites and n anion vacancies, in a cell of 32 formula units, stress-free: the number n changes"], "method": "Plane-wave PAW DFT in our DFT code, with static nuclei, in a neutral periodic cell of 32 formula units, Zr30Pb2O62. Structures were searched with the learned potential PET-MAD, which also proposed the steps, and relaxed on r²SCAN+rVV10's forces at the k-point (¼, ¼, ¼). Values in r²SCAN, PBEsol and LDA are each relaxed again in that functional, on its own lattice, and HSE06's are single points on the r²SCAN+rVV10 structures. Energies, gaps and charges are taken on four k-points that include Γ, after a search for lower electronic states, which also tries spin in the main method, and in the others if the gap is narrow. A gap is between the last filled and the first empty level there, a defect's included. The smooth cutoff is centred at 570 eV, or 510 eV in HSE06. The cell's edges are free and its angles held, but for the monoclinic phase's own. The polar phase's long axis is a, its polar and spacer layers alternate along b, and its polar axis is c. Space groups are those of the pure oxides. Each phase was tested for a plateau by relaxing its atoms further, towards 0.001 eV/Å, and then its cell if they moved, and any fall of over 0.5 meV per formula unit was kept. The cations are in one fixed quasi-random arrangement. Coordinations are Hoppe's effective ones, with their weighted bond lengths. PET-MAD tried each compensating vacancy or guest anion on each site in turn, separately in each stress-free phase. With several such vacancies that reaches only a few of their arrangements, so a phase's lowest one may lie several to tens of meV per formula unit under the one that is given. The search for the tetragonal phase leans against forms in which Hf and Zr lose their eighth bond, and of two searches for a sevenfold phase, one that keeps it whole is preferred to one that half collapses. Two cells' levels are lined up by the mean electrostatic potential at their O atoms. There is no vibrational, surface or interface energy.", "known_errors": ["The checks against measurements give mean differences, for r²SCAN+rVV10 unless another method is named. Our marks were set beforehand. A value's is in brackets, and changes between compositions or stresses have to be within 50% of their size, with 80% going the right way.", "The polar phase's lattice constants, against measured ones of HfO2 with Ce, Y or Zr and of ZrO2: 0.6% off on 16 values (mark 1%). This met our marks.", "The HSE06 gap, against a film of Hf0.5Zr0.5O2: 6% too high on 1 value (mark 10%). This met our marks.", "The tetragonal phase's energy over the monoclinic's at 0 K, against the heats of that change in hot HfO2 and ZrO2: 28% too high on 2 values (mark 30%); the change is 98% off. This missed our marks.", "Whether the dopants with which one lab found a high remanent polarisation (Y, La, Sr, Ba, Nd, Sm and Er) favour polar over monoclinic HfO2, at 6.25%, more than those with a low one (Al, Ga, In, Mg, Co and Ni): 42 of 42 pairs go the right way. This met our marks. The order within either group wasn't tested.", "Which way HfO2's phases move with more Y, Sr, Ba, Mg or Ce, against experiment: 5 of 6 go the right way. This met our marks. The wrong one is Mg's.", "Other dopants weren't checked, nor the effects of vacancies or strain.", "VASP's r²SCAN+rVV10 differs by 6% on 23 energies (of 36 meV per formula unit on average).", "In undoped crystals, on 33 energies (of 47 meV per formula unit on average), the differences from the RPA are 6% for r²SCAN+rVV10, 33% for r²SCAN, 13% for PBEsol, 35% for LDA and 50% for HSE06.", "A doped cell's stress-free phases are searched twice, the second time harder. So a lower form may remain.", "Another quasi-random arrangement of the dopants changed 84 energies between phases by 24% on average, and 28 meV per formula unit at most."], "energy_over_the_polar_phase_meV_per_formula_unit": {"monoclinic (P2₁/c)": {"r²SCAN+rVV10": 0.0, "r²SCAN": -14.9, "PBEsol": -17.6, "LDA": -5.6, "HSE06": -27.7, "methods_agree_on_the_sign": "too close to tell"}, "antipolar orthorhombic (Pbca)": {"r²SCAN+rVV10": -13.8, "r²SCAN": -9.8, "PBEsol": -11.6, "LDA": -14.0, "HSE06": -6.9, "methods_agree_on_the_sign": "yes"}, "tetragonal (P4₂/nmc)": {"r²SCAN+rVV10": 12.4, "r²SCAN": 15.2, "PBEsol": 9.0, "LDA": -4.3, "HSE06": 11.8, "methods_agree_on_the_sign": "no"}}, "lowest_of_these": {"r²SCAN+rVV10": "antipolar", "r²SCAN": "monoclinic", "PBEsol": "monoclinic", "LDA": "antipolar", "HSE06": "monoclinic"}, "r²SCAN+rVV10_over_the_polar_phase_in_two_other_quasi_random_arrangements_searched_once_meV_per_formula_unit": [{"monoclinic": -10.7, "antipolar": -23.1, "tetragonal": -5.1}, {"monoclinic": -8.5, "antipolar": -7.8, "tetragonal": 5.7}], "changes": {"from": "ZrO2, stress-free", "the monoclinic (P2₁/c) phase's energy over the polar phase's, in meV per formula unit": {"r²SCAN+rVV10": 34.2, "r²SCAN": 35.5, "PBEsol": 35.1, "LDA": 33.9, "HSE06": 35.0, "methods_agree_on_the_sign": "yes"}, "the antipolar orthorhombic (Pbca) phase's energy over the polar phase's, in meV per formula unit": {"r²SCAN+rVV10": 0.0, "r²SCAN": 0.2, "PBEsol": -0.4, "LDA": -0.8, "HSE06": 0.5, "methods_agree_on_the_sign": "too close to tell"}, "the tetragonal (P4₂/nmc) phase's energy over the polar phase's, in meV per formula unit": {"r²SCAN+rVV10": -14.4, "r²SCAN": -15.2, "PBEsol": -17.0, "LDA": -14.4, "HSE06": -19.9, "methods_agree_on_the_sign": "yes"}, "the polar phase's gap, in eV": {"r²SCAN+rVV10": -1.21, "r²SCAN": -1.18, "PBEsol": -1.11, "LDA": -1.17, "HSE06": -1.59, "methods_agree_on_the_sign": "yes"}, "the polar phase's last filled and first empty levels, in eV": {"HSE06": [0.72, -0.86]}}, "phases": {"polar orthorhombic (Pca2₁)": {"search": "PET-MAD relaxed 219 starts, of which 185 kept this phase, and r²SCAN+rVV10 refined 2.", "r²SCAN+rVV10": {"a_b_c_A": [5.302, 5.05, 5.119], "volume_per_cation_site_A3": 34.27, "by_element": {"Pb": {"coordination": 5.6, "bond_A": 2.427, "bader_charge_e": 1.36}, "Zr": {"coordination": 6.5, "bond_A": 2.14, "bader_charge_e": 2.68}, "O": {"coordination": 3.3, "bond_A": 2.143, "bader_charge_e": -1.34}}, "mean_anion_shifts_from_fluorite_A": {"tetragonal_along_a": 0.359, "polar_along_c": 0.284, "antipolar_along_c": 0.287}, "rms_shift_from_the_pure_phase_A": 0.14}, "r²SCAN": {"a_b_c_A": [5.319, 5.065, 5.135]}, "PBEsol": {"a_b_c_A": [5.288, 5.043, 5.109]}, "LDA": {"a_b_c_A": [5.243, 5.006, 5.066]}, "gap_eV": {"r²SCAN+rVV10": 3.19, "r²SCAN": 3.22, "PBEsol": 2.76, "LDA": 2.73, "HSE06": 3.93}, "lowest_sites_found": [{"what": "anion vacancy", "bonded_sites": ["Pb", "Zr", "Zr"], "nearest_dopant_A": 2.0, "nearest_vacancy_A": 7.0}, {"what": "anion vacancy", "bonded_sites": ["Pb", "Zr", "Zr"], "nearest_dopant_A": 2.0, "nearest_vacancy_A": 7.0}]}, "monoclinic (P2₁/c)": {"search": "PET-MAD relaxed 171 starts, of which 171 kept this phase, and r²SCAN+rVV10 refined 6.", "r²SCAN+rVV10": {"a_b_c_A": [5.337, 5.136, 5.22], "angles_deg": [90.0, 90.0, 98.5], "volume_per_cation_site_A3": 35.38, "by_element": {"Pb": {"coordination": 4.4, "bond_A": 2.351, "bader_charge_e": 1.35}, "Zr": {"coordination": 6.5, "bond_A": 2.137, "bader_charge_e": 2.67}, "O": {"coordination": 3.3, "bond_A": 2.141, "bader_charge_e": -1.34}}}, "r²SCAN": {"a_b_c_A": [5.363, 5.158, 5.222], "angles_deg": [90.0, 90.0, 98.6]}, "PBEsol": {"a_b_c_A": [5.331, 5.133, 5.207], "angles_deg": [90.0, 90.0, 98.8]}, "LDA": {"a_b_c_A": [5.277, 5.091, 5.176], "angles_deg": [90.0, 90.0, 98.8]}, "gap_eV": {"r²SCAN+rVV10": 3.26, "r²SCAN": 3.27, "PBEsol": 2.82, "LDA": 2.79, "HSE06": 3.97}, "last_filled_and_first_empty_levels'_shifts_from_the_polar_phase_eV": {"HSE06": [-0.03, 0.01]}, "lowest_sites_found": [{"what": "anion vacancy", "bonded_sites": ["Pb", "Zr", "Zr"], "nearest_dopant_A": 2.1, "nearest_vacancy_A": 4.8}, {"what": "anion vacancy", "bonded_sites": ["Pb", "Zr", "Zr"], "nearest_dopant_A": 2.0, "nearest_vacancy_A": 4.8}]}, "antipolar orthorhombic (Pbca)": {"search": "PET-MAD relaxed 171 starts, of which 168 kept this phase, and r²SCAN+rVV10 refined 2.", "r²SCAN+rVV10": {"a_b_c_A": [5.287, 5.016, 5.125], "volume_per_cation_site_A3": 33.98, "by_element": {"Pb": {"coordination": 5.5, "bond_A": 2.431, "bader_charge_e": 1.37}, "Zr": {"coordination": 6.6, "bond_A": 2.143, "bader_charge_e": 2.68}, "O": {"coordination": 3.3, "bond_A": 2.146, "bader_charge_e": -1.34}}}, "r²SCAN": {"a_b_c_A": [5.298, 5.033, 5.141]}, "PBEsol": {"a_b_c_A": [5.275, 5.008, 5.114]}, "LDA": {"a_b_c_A": [5.235, 4.97, 5.071]}, "gap_eV": {"r²SCAN+rVV10": 3.26, "r²SCAN": 3.28, "PBEsol": 2.84, "LDA": 2.84, "HSE06": 4.02}, "last_filled_and_first_empty_levels'_shifts_from_the_polar_phase_eV": {"HSE06": [-0.03, 0.06]}, "lowest_sites_found": [{"what": "anion vacancy", "bonded_sites": ["Pb", "Zr", "Zr"], "nearest_dopant_A": 2.0, "nearest_vacancy_A": 6.6}, {"what": "anion vacancy", "bonded_sites": ["Pb", "Zr", "Zr"], "nearest_dopant_A": 2.0, "nearest_vacancy_A": 6.6}]}, "tetragonal (P4₂/nmc)": {"search": "PET-MAD relaxed 179 starts, of which 173 kept this phase, and r²SCAN+rVV10 refined 18.", "r²SCAN+rVV10": {"a_b_c_A": [5.159, 5.115, 5.158], "volume_per_cation_site_A3": 34.03, "by_element": {"Pb": {"coordination": 6.0, "bond_A": 2.449, "bader_charge_e": 1.4}, "Zr": {"coordination": 6.6, "bond_A": 2.15, "bader_charge_e": 2.69}, "O": {"coordination": 3.4, "bond_A": 2.159, "bader_charge_e": -1.35}}, "rms_shift_from_the_pure_phase_A": 0.32, "share_of_Hf_and_Zr_with_eight_bonds_of_those_that_vacancies_allow": 0.8}, "r²SCAN": {"a_b_c_A": [5.175, 5.126, 5.175]}, "PBEsol": {"a_b_c_A": [5.145, 5.104, 5.145]}, "LDA": {"a_b_c_A": [5.094, 5.066, 5.093]}, "gap_eV": {"r²SCAN+rVV10": 3.92, "r²SCAN": 3.97, "PBEsol": 3.49, "LDA": 3.38, "HSE06": 4.73}, "last_filled_and_first_empty_levels'_shifts_from_the_polar_phase_eV": {"HSE06": [-0.03, 0.77]}, "lowest_sites_found": [{"what": "anion vacancy", "bonded_sites": ["Pb", "Zr", "Zr", "Zr"], "nearest_dopant_A": 2.4, "nearest_vacancy_A": 5.1}, {"what": "anion vacancy", "bonded_sites": ["Pb", "Zr", "Zr", "Zr"], "nearest_dopant_A": 2.1, "nearest_vacancy_A": 5.1}]}, "non-polar orthorhombic (Pbcn)": {"search": "PET-MAD relaxed 411 starts, of which 23 kept this phase, and r²SCAN+rVV10 refined 3.", "not_found": "In r²SCAN+rVV10 it relaxed to a structure nearer to the polar phase. It ended 0.40 Å rms from the pure polar phase, with 8 atoms over 0.7 Å from its sites, and 49% of the way to the tetragonal phase. That end lies at +26.2 meV per formula unit from the polar phase."}}, "r²SCAN+rVV10_structure_of_the_polar_phase": {"cell_A": [[10.604, 0.0, 0.0], [0.0, 10.101, 0.0], [0.0, 0.0, 10.238]], "fractional_positions": {"Pb": "0.9943 0.9733 0.9966; 0.2498 0.4804 0.2509", "Zr": "0.0181 0.0116 0.4982; 0.9840 0.2429 0.2461; 0.9818 0.2454 0.7526; 0.0147 0.5181 0.0015; 0.0175 0.5072 0.4981; 0.9896 0.7388 0.2541; 0.9894 0.7362 0.7329; 0.2335 0.0174 0.2519; 0.2339 0.0068 0.7499; 0.2544 0.2360 0.9842; 0.2666 0.2382 0.5072; 0.2326 0.5106 0.7490; 0.2683 0.7449 0.0016; 0.2682 0.7429 0.4962; 0.5130 0.0146 0.0039; 0.5178 0.0093 0.5029; 0.4994 0.2395 0.2606; 0.4849 0.2455 0.7526; 0.5099 0.5115 0.9973; 0.5159 0.5141 0.4993; 0.4853 0.7470 0.2513; 0.4831 0.7444 0.7492; 0.7410 0.0117 0.2473; 0.7344 0.0131 0.7483; 0.7632 0.2474 0.9997; 0.7698 0.2439 0.5008; 0.7350 0.5098 0.2532; 0.7343 0.5125 0.7524; 0.7501 0.7399 0.0095; 0.7662 0.7450 0.5009", "O": "0.1435 0.1627 0.1333; 0.1180 0.1528 0.3783; 0.1336 0.1443 0.6266; 0.1153 0.1501 0.8721; 0.0471 0.4152 0.1764; 0.1829 0.4087 0.4595; 0.0619 0.4175 0.6888; 0.1831 0.4171 0.9367; 0.1235 0.6662 0.1163; 0.1203 0.6417 0.3738; 0.1339 0.6476 0.6206; 0.1132 0.6512 0.8690; 0.0667 0.9194 0.2102; 0.1896 0.9174 0.4388; 0.0653 0.9119 0.6848; 0.1981 0.9110 0.9264; 0.3857 0.1372 0.1257; 0.3712 0.1096 0.3754; 0.3875 0.1085 0.6267; 0.3653 0.1063 0.8741; 0.4299 0.3455 0.4275; 0.3147 0.3383 0.6903; 0.4268 0.3443 0.9338; 0.3949 0.6265 0.1169; 0.3757 0.6148 0.3774; 0.3826 0.6062 0.6250; 0.3634 0.6102 0.8726; 0.3238 0.8579 0.1756; 0.4355 0.8463 0.4297; 0.3189 0.8418 0.6773; 0.4435 0.8463 0.9262; 0.6361 0.1459 0.1277; 0.6222 0.1431 0.3779; 0.6351 0.1493 0.6266; 0.6094 0.1454 0.8789; 0.5497 0.4126 0.1804; 0.6782 0.4078 0.4271; 0.5661 0.4149 0.6832; 0.6807 0.4166 0.9303; 0.6330 0.6418 0.1295; 0.6195 0.6484 0.3769; 0.6354 0.6464 0.6270; 0.6127 0.6476 0.8770; 0.5735 0.9115 0.1765; 0.6872 0.9116 0.4286; 0.5694 0.9108 0.6782; 0.6975 0.9158 0.9325; 0.8815 0.1151 0.1234; 0.8693 0.1057 0.3748; 0.8858 0.1096 0.6228; 0.8523 0.1269 0.8652; 0.8062 0.3409 0.1831; 0.9314 0.3432 0.4273; 0.8147 0.3476 0.6750; 0.9253 0.3572 0.9249; 0.8773 0.6089 0.1245; 0.8660 0.6082 0.3744; 0.8829 0.6046 0.6234; 0.8664 0.6405 0.8765; 0.8238 0.8454 0.1745; 0.9380 0.8365 0.4411; 0.8203 0.8444 0.6848"}}, "run_times": ["one phase's search with PET-MAD, and its r²SCAN+rVV10 relaxations in our DFT code, 20 runs (94 atoms): 399 to 10,189 s each on 8 vCPUs (AMD EPYC, Intel Xeon).", "tighter r²SCAN+rVV10 relaxations of the phases in our DFT code, 12 runs (94 atoms): 63 to 279 s each on 8 vCPUs (AMD EPYC, Intel Xeon).", "r²SCAN+rVV10 single points in our DFT code, with a search for lower electronic states and Bader charges (94 atoms): 783 s on 16 vCPUs (Intel Xeon).", "the phases, bands and saddle relaxed again in r²SCAN, in our DFT code, with steps from PET-MAD (94 atoms): 2,424 s on 8 vCPUs (Intel Xeon).", "tighter r²SCAN relaxations of the phases in our DFT code (94 atoms): 501 s on 8 vCPUs (Intel Xeon).", "r²SCAN single points in our DFT code, with a search for lower electronic states (94 atoms): 484 s on 16 vCPUs (AMD EPYC 9755).", "the phases, bands and saddle relaxed again in PBEsol, in our DFT code, with steps from PET-MAD (94 atoms): 949 s on 8 vCPUs (Intel Xeon).", "tighter PBEsol relaxations of the phases in our DFT code (94 atoms): 147 s on 8 vCPUs (AMD EPYC).", "PBEsol single points in our DFT code, with a search for lower electronic states (94 atoms): 118 s on 16 vCPUs (AMD EPYC).", "the phases, bands and saddle relaxed again in LDA, in our DFT code, with steps from PET-MAD (94 atoms): 526 s on 8 vCPUs (AMD EPYC).", "tighter LDA relaxations of the phases in our DFT code (94 atoms): 328 s on 8 vCPUs (Intel Xeon).", "LDA single points in our DFT code, with a search for lower electronic states (94 atoms): 70 s on 16 vCPUs (Intel Xeon).", "HSE06 single points in our DFT code, with a search for lower electronic states (94 atoms): 49 s on one H100.", "r²SCAN+rVV10 single points in our DFT code, with a search for lower electronic states, 2 runs (94 atoms): 154 to 166 s each on 16 vCPUs (AMD EPYC 9755, Intel Xeon 6975P-C)."]}